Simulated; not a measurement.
{"formula": "CuCl", "space_group": "F-43m", "property": "the optical frequencies, with the atoms that move in each", "method": {"name": "lattice dynamics at Γ, starting from the crystal as relaxed in PBE0", "program": "our DFT code", "run_in": "PBE0", "as_run": ["Our DFT code calculated the vibrations at Γ by perturbation theory in PBE0, for the relaxed crystal."], "in_general": "The harmonic frequencies at the zone centre of the primitive cell are calculated in the ground state's own method and magnetic order, for a metal or an insulator. They leave out the longitudinal shift, anharmonicity and the rest of the zone, so they can't show that a crystal is stable. Against 15 or more crystals' measurements, r²SCAN's and HSE06's highest frequency was typically 2 or 3% off, more if soft. Our DFT code gives the force constants, or VASP the forces on displaced atoms, from which our own scripts take them. The scripts impose the crystal's symmetry and the acoustic sum rule, and find the modes."}, "notes": ["Our DFT code calculated the vibrations at Γ by perturbation theory in PBE0, for the relaxed crystal."], "structure": {"cell": {"a": 5.441}, "sites": [["Cu", "4a", 0, 0, 0], ["Cl", "4c", 0.25, 0.25, 0.25]], "relaxed_in": "PBE0", "starting_structure": "a measured one from the Crystallography Open Database"}, "values": {"lowest_optical_vibration_at_Γ_in_cm⁻¹": 147, "highest_vibration_at_Γ_without_the_longitudinal_shift_in_cm⁻¹": 147}, "notes_on_the_results": {"notes": ["Optical vibrations at Γ in cm⁻¹: 147 (×3). Its kinetic energy is 64% Cl and 36% Cu. In a polar crystal these are the transverse frequencies.", "Each element's frequency in cm⁻¹, if one of its atoms moved in every primitive cell, all in step, with the other atoms held, as a root mean square over sites and directions: Cu 88 and Cl 118. That leaves out the forces between an atom and its own copies, the nearest 3.8 Å away, so an atom that moved alone could be far faster. The root mean square of all the frequencies at Γ, with the three acoustic ones as zero, is 104 cm⁻¹."]}, "run_times": {"this_calculation": ["Our DFT code, PBE0 DFPT Γ-point phonons with their ground state (2 atoms, 8×8×8 k-mesh): 43 s on 16 vCPUs (Intel Xeon)."]}}